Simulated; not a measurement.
{"formula": "MoSeS", "space_group": "R3m", "property": "point defect", "of": {"defect": "Se on Mo's site"}, "method": {"name": "r²SCAN+rVV10 supercell at one k-point, searched from several starting structures in PBEsol, corrected for its size, and set against HSE06's band edges", "program": "VASP 6.6.1, with our DFT code for the band edges and the permittivity, and pydefect 0.10.1 for the correction", "known_error": "This sort of defect wasn't checked systematically, but donors' levels deeper than 0.1 eV were 0.4 eV from measured ones on average, and anion vacancies' 0.6 eV; formation energies were 0.5 eV off for Schottky and Frenkel pairs, nearly all in halides, and a like calculation of neutral oxygen vacancies was 0.8 eV off."}, "notes": ["Charges from +2 to −4 were calculated, in a supercell of 48 atoms whose images lie 9.8 Å apart. There, at one mean-value k-point, away from Γ, VASP relaxed 29 defect structures with PBEsol, and then, with r²SCAN+rVV10, the best at each charge that the defect held. A relaxation stops, often at its first step in the second functional, once it is predicted to gain under 4 meV more in the first or 8 meV in the second, and that gain is counted. One that runs out of steps may have up to 50 meV left. The size correction (after Kumagai and Oba) uses a static permittivity of 6.6 to 16.0 by axis."], "caution": "Some of these results are doubtful; see the notes after them.", "structure": {"cell": {"a": 3.241, "c": 19.07}, "sites": [["Mo", "3a", 0, 0, 0], ["Se", "3a", 0, 0, 0.2447], ["S", "3a", 0, 0, 0.4131]], "relaxed_in": "r²SCAN+rVV10", "starting_structure": "a calculated one from the Open Quantum Materials Database"}, "values": {"host_band_gap_eV": 1.38, "stable_charges": [0, -1, -2], "transition_levels": [{"charges": "0/-1", "above_valence_band_eV": 0.59, "below_conduction_band_eV": 0.79}, {"charges": "-1/-2", "above_valence_band_eV": 1.11, "below_conduction_band_eV": 0.26}], "formation_energy_with_fermi_level_at_valence_band_top_eV": {"+2": 4.44, "+1": 3.54, "0": 3.45, "-1": 4.04, "-2": 5.15, "-3": 7.05}, "formation_energy_with_fermi_level_in_mid_gap_eV": 3.35, "growth_for_these_energies": {"favours_the_defect": "most", "chemical_potentials_from_elements_at_0_K_eV": {"Se": 0.0, "Mo": -2.27}, "in_equilibrium_with": ["the phases into which the crystal would decompose, in its place", "elemental Se", "solid MoS₂ from the Materials Project"]}, "opposite_growth": {"chemical_potentials_from_elements_at_0_K_eV": {"Se": -1.13, "Mo": 0.0}, "in_equilibrium_with": ["the phases into which the crystal would decompose, in its place", "elemental Mo", "solid MoS₂ from the Materials Project"], "adds_to_formation_energy_eV": 3.4}, "unpaired_electrons": {"0": 0, "-1": 1, "-2": 0}, "capture_of_a_carrier": {"charge_before": 0, "captures": "electron", "zero_phonon_line_eV": 0.79, "relaxation_energy_eV": 0.05, "mean_phonon_energy_meV": null, "huang_rhys_factor": null, "classical_barrier_to_nonradiative_capture_eV": null, "emission_peak_if_radiative_eV": 0.74, "emission_width_at_300_K_eV": 0.12}}, "ground_state": {"method": "r²SCAN+rVV10", "program": "our DFT code", "energy_above_hull_meV_per_atom": 7, "magnetic_order": "none"}, "notes_on_the_results": {"notes": ["Aligned by the mean electrostatic potential, HSE06's valence-band top lies 0.24 eV below r²SCAN+rVV10's, and its conduction-band bottom 0.19 eV above r²SCAN+rVV10's, whose gap is 0.94 eV with the supercell's settings. Unless it is said below, a deep level stays put while those edges move, so its depth changes by that edge's shift.", "No positive state was found to be stable in the gap (though the crossing (+1/0) lies only 0.09 eV inside the valence band).", "At a charge of 0, it has 2 S at 2.42 Å, 3 Se at 2.51 to 3.06 Å and 2 Mo at 2.75 Å, where Mo had 3 S at 2.41 Å and 3 Se at 2.52 Å (of which 1 S is now 3.11 Å away), and lies 0.7 Å off the site. At a charge of −1, with one unpaired electron and 65% of the atoms' spin on two Mo, it has 2 S at 2.41 Å, 2 Se at 2.51 Å and 2 Mo at 2.75 Å, where Mo had 3 S at 2.41 Å and 3 Se at 2.52 Å (of which 1 Se is now 3.13 Å away and 1 S is now 3.04 Å away), and lies 0.7 Å off the site. At a charge of −2, it has 2 S at 2.37 Å, 2 Se at 2.58 Å and 2 Mo at 2.78 to 2.81 Å, where Mo had 3 S at 2.41 Å and 3 Se at 2.52 Å (of which 1 Se is now 3.17 Å away and 1 S is now 2.88 Å away), and lies 0.6 Å off the site.", "These energies put the crystal 7 meV per atom above its competing phases of other formulas, which is within the functional's error, so it is taken as level with them, which narrows the chemical potentials' range or fixes them.", "At a charge of 0 the defect can capture an electron from the conduction-band bottom, which frees 0.79 eV. The atoms then move, by 1.3 amu^½ Å in mass-weighted distance, and give 0.05 eV to phonons, so the emission peaks at 0.74 eV. They relax too little within the cell for the phonons' energy to be told from noise, but by a classical estimate the band is 0.12 eV wide at half its height at 300 K. As it came, that energy is 29 meV, for a Huang–Rhys factor of 1.7, which is only for information. The two states' parabolas cross 2.9 eV up, which is the classical barrier to capture without light. Any error in HSE06's gap passes into these energies. With so little relaxation the barrier can't be told from noise either. In our tests in GaN, this method's emission peaks were 0.15 to 0.9 eV too low.", "That near the conduction-band bottom, and at so high a charge, (−1/−2) may not lie in the gap at all, given the error of the correction for the cell's size.", "With the Fermi level at the valence-band top, the formation energy is 9.19 eV at a charge of −4. By these runs that charge is never stable, and in a larger cell the defect may not keep it.", "At a charge of −3, where it isn't stable, the last carriers may be the band's own, which only so small a cell holds near the defect. Only the nearest neighbours are listed, so longer bonds may be left out.", "The remaining notes are on the crystal's structure and ground state.", "At its size, the gap in r²SCAN+rVV10 is typically 20 to 40% too narrow, by our tests, and can be under half the real one."]}, "run_times": {"this_property": ["Our DFT code, r²SCAN single point, 2 runs (3 atoms): 3 s (196 k-points) and 4 s (722 k-points) on 4 vCPUs (AMD EPYC).", "Our DFT code, r²SCAN single point with band energies, 3 runs (3 atoms): from 4 s (196 k-points, bands at 37 k-points) to 6 s (432 k-points, bands at 4 k-points) on 4 vCPUs (AMD EPYC), summing to 16 s.", "Our DFT code, HSE06 single point with band energies (3 atoms, 432 k-points, bands at 3 k-points): 39 s on 16 vCPUs (AMD EPYC).", "Our DFT code, r²SCAN DFPT Γ-point phonons, permittivity and Born charges with their ground state (3 atoms, 338 k-points, further k-points of its own for the field's response): 28 s on 4 vCPUs (AMD EPYC).", "pydefect, finite-size charge corrections, 31 runs: 2 to 3 s each on 4 vCPUs (AMD EPYC), summing to 76 s.", "Its runs, timed or not, include those on the perfect crystal, and any on an element, but not those behind its hull of competing phases."]}}